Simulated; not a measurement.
{"formula": "IrAsTe", "space_group": "P2_1/c", "property": "refractive index and optical absorption", "method": {"name": "r²SCAN by independent particles, moved to HSE06's gap, without excitons, local fields, phonons or spin–orbit coupling", "program": "dft", "known_error": "In our tests on 54 crystals with direct gaps over 1.2 eV, it missed the refractive index measured below the gap by 3% on average, while Abbe numbers were about a quarter too high, and absorption near the edge was often only half the measured."}, "notes": ["If p, d or f levels of Ir and Te form a band edge, spin–orbit coupling mixes them, which can brighten a weak or forbidden transition, though not one that parity forbids, and can shrink the spread between polarisations.", "The onsets share the error of HSE06's gap. In our tests on nine compounds of Pd, Pt or Ir without moments, none an oxide, fluoride or chloride, HSE06 missed the measured gap by 0.3 eV on average, either way.", "Coordinates of k are in the reciprocal axes of the conventional cell."], "caution": "Some of these results are doubtful; see the notes after them.", "values": {"refractive_index_at_long_wavelengths": 3.96, "electronic_permittivity": 15.7, "refractive_index_at_589_nm": 5.24, "refractive_index_at_589_nm_by_polarisation": {"at 46° from c": 4.91, "along b": 5.26, "at 32° from a": 5.55}, "birefringence_at_long_wavelengths": 0.184, "birefringence_at_589_nm": 0.636, "abbe_number": null, "onset_of_direct_absorption_at_1_per_μm_eV": 1.81, "onset_above_band_gap_eV": 1.07, "onset_of_direct_absorption_at_10_per_μm_eV": 2.03, "direct_absorption_at_589_nm_per_μm": 15, "efficiency_of_an_ideal_solar_cell_0.5_μm_thick_by_direct_absorption_percent": 9.5}, "structure": {"cell": {"a": 6.434, "b": 6.204, "c": 6.414, "beta": 104.33}, "sites": [["Ir", "4e", 0.2358, 0.0129, 0.2457], ["As", "4e", 0.134, 0.1303, 0.8641], ["Te", "4e", 0.3481, 0.624, 0.1519]], "relaxed_in": "r²SCAN", "starting_structure": "a calculated one from the Alexandria database"}, "ground_state": {"method": "r²SCAN", "program": "dft", "energy_above_hull_meV_per_atom": 7, "magnetic_order": "none"}, "notes_on_the_results": {"notes": ["Every transition is moved up by 0.40 eV, which makes the least direct gap 1.26 eV, as in HSE06. The band gap in HSE06 is 0.74 eV, and without phonons nothing is absorbed between the two.", "The transition across r²SCAN's least direct gap, at the zone-boundary point k = (0.5, 0.5, −0.5), is forbidden or nearly so: its Kane energy 2|p|²/m is under 0.01 eV. The first transition at that point whose mean Kane energy is 1 eV or more lies 0.79 eV higher.", "Direct absorption that is under 1 per μm, but can still matter in a thick piece, begins at the least direct gap of 1.26 eV.", "Some polarisation reaches 1 per μm at 1.75 eV, and at 1.90 eV all of them do, a spread of 0.14 eV. The first polarisation lies at 9° from a and the last nearly perpendicular to the ab plane, 89° apart.", "Up to 8 eV, the mean ε₂, smoothed by 0.1 eV, has a peak of 22 at 3.6 eV.", "Light of 589 nm lies above the direct gap, so the index there is the real part of a complex one, which we haven't tested and which can change fast with the wavelength. The mean index rises by 0.0269 from 656 to 486 nm, for an Abbe number of 157.5, which doesn't count, since the crystal absorbs at or near those wavelengths.", "Sunlight (AM1.5G) offers 58.3 mA/cm² above the band gap of 0.74 eV, of which a film 500 nm thick on a mirror, with no reflection at its front, absorbs 23.5 by direct transitions. With only the radiative loss of a perfect absorber with that gap, a film's efficiency would be 9.5%. With so indirect a gap a real film also absorbs with a phonon's help, as silicon does, and could be far more efficient.", "Spin–orbit coupling, which is left out, narrows the least direct gap by 0.16 eV, and may move the onsets by as much.", "The remaining notes are on the crystal's structure and ground state.", "The crystal lies 7 meV per atom above another structure of this formula, one from the Materials Project in space group P2_13.", "In r²SCAN, a gap as narrow as this crystal's is often half the real one, or less."]}, "run_times": {"this_property": ["HSE06 single point with band energies (12 atoms, 72 k-points, bands at 4 k-points): 38 s on 16 vCPUs (AMD EPYC).", "HSE06 single point (12 atoms, 72 k-points): 37 s on 16 vCPUs (AMD EPYC).", "r²SCAN single point with independent-particle optics (12 atoms, 150 k-points, 75-point k-mesh for the optics, 164 bands, k·p interpolation between the k-points): 99 s on 4 vCPUs (AMD EPYC).", "r²SCAN single point with independent-particle optics (12 atoms, 150 k-points, 1 k-point for the optics, 38 empty bands): 32 s on 4 vCPUs (AMD EPYC).", "Together these used 29 vCPU-minutes."]}}